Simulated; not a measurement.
{"step": "SiH2I2* → SiHI2* + H*", "covered_by": "(CH3)3CN*, 4 in the cell, or 2.4 a nm²", "face": "tetragonal MoSi₂(112)", "about": "Part of a network of reactions for the thermal atomic layer deposition of MoSi2 on itself. The slab was cut from the crystal at rev-vdW-DF2's lattice (a = 3.215, c = 7.867 Å), and is 8.3 Å thick, with its lowest 57% of atoms held and Si outermost. In rev-vdW-DF2 it had the lowest surface energy of 19 endings of 9 low-index faces that aren't polar, each in its smallest cell, at chemical potentials midway between those of the film's equilibria with its two neighbouring solids. In rev-vdW-DF2's tests of this slab with Cl, CO and an adatom, a finer k-mesh than the energies' moved an energy of adsorption by up to 0.02 eV (1.8%), a wider cell (where the site was the same) by 0.03 eV (2.3%), and more held layers by 0.09 eV (7.4%), where the percentages are of those energies' mean size. Its outer atoms shift off their symmetric places, in patterns that lie within 0.02 eV a cell of one another. The film is taken to be this form of the crystal, though it may grow in another, or be amorphous.", "method": "Plane-wave PAW DFT in our DFT code. rev-vdW-DF2 made the structures and vibrations, from starts that learned potentials proposed, and r²SCAN+rVV10, optB88-vdW and RPBE are single points on those structures. optB88-vdW is close kin to rev-vdW-DF2, so their agreement shows little. RPBE has no dispersion, so it binds large fragments too weakly, to the slab and to each other. A star marks what is adsorbed. Energies are electronic, with no zero-point energy unless they say so. PET-MAD ran with D3 dispersion. The slab is Mo32Si80, with its lowest 64 atoms held, in a cell of 1.65 nm² by 27.5 Å, with a dipole correction. Its k-mesh is 2×2 shifted for structures and 2×2 shifted for energies, which are extrapolated from a Gaussian smearing of 0.2 eV. Each energy had a search for lower electronic states. rev-vdW-DF2's also tested for a magnet, and the other methods have spin only where it found one. In a bond or a structure the slab's atoms are marked (s) and the layer's (l), and z is from the slab's highest atom under the layer alone. Atoms count as bonded within 1.22 times the sum of their covalent radii plus 0.1 Å, and hollows of different stacking aren't told apart. Wavenumbers are with the slab held still, so by the reduced mass the stretch of a bond to one of its atoms is too low, by up to about half where that atom is much the lighter. The layer is held still too, so the stretch of a heavy atom's bond to one of its light atoms can be several times too low. The layer's copies are spectators, and whatever the equation names is added to them. Every structure has that same count, which stay whole on the slab but are arranged anew, and its energy is taken against the layer alone, as its own search arranged it, which needn't be the lowest way. What is added can squeeze the spectators into the rest of a small cell, which can cost more than on a wide face at this coverage. Only a metal atom that is added, bare or in a complex, may bond to spectators, and not if one of its ligands is their like. Any other bond to one counts as another species, and so as another step. Whether such a layer would form, or last at a process's temperature, isn't tested here. Each reactant and product is at its lowest found, in a cell of its own with the whole layer. But SiH2I2* was sought by landing the free molecule, so a lower form may lie behind a barrier. A path may pass through such a form, and the values still count from the given one.", "the_layer_alone_in_rev-vdW-DF2": {"copies_by_their_bonds": {"N to 1 Mo and 2 Si": 4}}, "search": "The learned potential PET-MAD began 18 scans and 40 guesses with the bonds half made, tried tops in 64 further arrangements of the spectators, and refined the lowest. DFT tried 2 of its lowest paths, and a lower one may exist. Moves between sites, of the spectators too, are taken to be faster than the step.", "known_errors": ["Against 15 barriers of small molecules on Ru, Rh, Ir and NiAl, derived from measurements (three are those of functionals that match molecular beams, one of them RPBE), the mean absolute error was 0.41 eV (46% of the mean size) in rev-vdW-DF2, 0.50 (55%) in r²SCAN+rVV10, 0.35 (39%) in optB88-vdW and 0.16 (18%) in RPBE. On average rev-vdW-DF2 put the 7 from the gas 0.56 eV (77%) too low, the 5 splittings on the surface 0.29 eV (31%) too low and the 3 recombinations 0.28 eV (22%) too high. In rev-vdW-DF2, 29 differences between them of over 0.2 eV (0.87 on average) were 58% off, and 86% had the right sign. So rev-vdW-DF2 missed our pass mark (0.2 eV and 25%, with differences under 50% off and 85% right in sign). RPBE met it. Trends between faces are barely tested. No measured case had a halogen, a precursor or a large ligand, or was on Mo or a silicide.", "That check is of clean faces. Among spectators only two values were checked, water's binding among O on Ru and CO's barrier to burning among O on Rh (with 0.44 of a layer, against the measured 0.5), and the mean absolute error was 0.18 eV (20% of the mean size) in rev-vdW-DF2, 0.33 (37%) in r²SCAN+rVV10, 0.18 (21%) in optB88-vdW and 0.27 (30%) in RPBE. These are too few for a pass.", "A lower arrangement may exist. A fragment that is no step's reactant has seldom had such a start.", "Of 161 random states and tops on covered faces, a search twice as long from another seed found one lower by over 0.1 eV for 29 (18%), by 1.12 eV at most, and only a higher one for 25. It found one for 1 of the 2 that had none.", "In 14 random cases with no spin in the narrower cells, VASP's r²SCAN+rVV10 gave the saddles' heights over their two ends within 0.008 eV of this program's on average (1.0% of their mean size), and 0.04 eV at worst."], "outcome": "The top is a saddle that was converged on DFT's forces, with a negative curvature along its mode. DFT relaxations from its two sides gave the structures before and after it. Those could stop at 0.05 eV/Å, so either may be a shelf and no true minimum.", "top_above_the_reactants_eV": {"covered": {"rev-vdW-DF2": 0.54, "r²SCAN+rVV10": 0.6, "optB88-vdW": 0.54, "RPBE": 0.91, "range": "0.37 eV, 57% of their mean size (0.06 eV without RPBE)"}, "clean": {"rev-vdW-DF2": 0.23, "r²SCAN+rVV10": 0.29, "optB88-vdW": 0.26, "RPBE": 0.32}}, "top_above_the_free_molecule_eV": {"covered": {"rev-vdW-DF2": 0.12, "r²SCAN+rVV10": 0.17, "optB88-vdW": -0.03, "RPBE": 1.14, "range": "1.17 eV, 321% of their mean size (0.20 eV without RPBE)", "signs": "too near zero to tell"}, "clean": {"rev-vdW-DF2": -0.41, "r²SCAN+rVV10": -0.35, "optB88-vdW": -0.45, "RPBE": 0.49}}, "top_above_the_products_eV": {"covered": {"rev-vdW-DF2": 1.55, "r²SCAN+rVV10": 1.86, "optB88-vdW": 1.56, "RPBE": 0.84, "range": "1.02 eV, 70% of their mean size (0.31 eV without RPBE)"}, "clean": {"rev-vdW-DF2": 1.45, "r²SCAN+rVV10": 1.66, "optB88-vdW": 1.49, "RPBE": 1.51}}, "reaction_energy_eV": {"covered": {"rev-vdW-DF2": -1.01, "r²SCAN+rVV10": -1.26, "optB88-vdW": -1.02, "RPBE": 0.07, "range": "1.33 eV, 158% of their mean size (0.25 eV without RPBE)", "signs": "differ, but only by RPBE's"}, "clean": {"rev-vdW-DF2": -1.22, "r²SCAN+rVV10": -1.36, "optB88-vdW": -1.23, "RPBE": -1.18}}, "rates": {"about": "By transition-state theory, at kT/h over the highest in free energy of the top and the two sides, with no tunnelling, diffusion or count of equivalent paths. Where two fragments meet, a constant is per site, and is to be multiplied by both coverages. The adsorbate's atoms vibrate harmonically on a rigid slab, with imaginary modes and those under 50 cm⁻¹ raised to that, which understates the entropy of what is loosely bound. They leave out the layer's own vibrations and the entropy of its arrangements.", "°C": [200, 300, 400], "forward": {"rev-vdW-DF2_zero_point_change_to_the_top_eV": -0.13, "rev-vdW-DF2_prefactor_over_the_top_at_300_°C_per_s": "5.3e+12", "log10_rate_constant_per_s": {"rev-vdW-DF2": [8.2, 9.1, 9.7], "r²SCAN+rVV10": [7.6, 8.6, 9.3], "optB88-vdW": [8.2, 9.1, 9.7], "RPBE": [4.3, 5.8, 6.9], "range": [3.9, 3.3, 2.8], "range_without_RPBE": [0.6, 0.5, 0.4]}}, "backward": {"rev-vdW-DF2_zero_point_change_to_the_top_eV": -0.11, "rev-vdW-DF2_prefactor_over_the_top_at_300_°C_per_s": "2.3e+13", "log10_rate_constant_per_s": {"rev-vdW-DF2": [-2.1, 0.7, 2.6], "r²SCAN+rVV10": [-5.4, -2.0, 0.3], "optB88-vdW": [-2.2, 0.6, 2.6], "RPBE": [5.5, 6.9, 7.9], "range": [10.9, 8.9, 7.6], "range_without_RPBE": [3.3, 2.7, 2.3]}}, "from_the_gas": {"about": "Of an ideal gas that is trapped at every collision, and then either leaves or takes this step, on 15 sites a nm². It assumes a free way to where the path begins, which may be a ready hole in the layer, so the real chance may be orders of magnitude lower.", "collisions_per_site_and_s_at_10_Pa": [4800.0, 4400.0, 4000.0], "log10_chance_per_collision_if_the_way_in_is_free": {"rev-vdW-DF2": [-4.7, -4.4, -4.2], "r²SCAN+rVV10": [-5.2, -4.8, -4.6], "optB88-vdW": [-3.1, -3.1, -3.1], "RPBE": [-15.6, -13.4, -11.9], "range": [12.5, 10.3, 8.8], "range_without_RPBE": [2.1, 1.7, 1.5]}}}, "in_rev-vdW-DF2": {"apart": {"SiH2I2*": "it lies clear of the slab", "H*": "H to 1 Si", "SiHI2*": "Si to 1 Si"}, "along_the_path": {"before": {"eV_against_the_top_on_the_structures_mesh": -0.56, "parting_Si2–H3_Å": 1.49, "bonded": "it lies clear of the slab"}, "top": {"eV_against_the_top_on_the_structures_mesh": 0.0, "parting_Si2–H3_Å": 1.89, "bonded": "H to 1 Si"}, "after": {"eV_against_the_top_on_the_structures_mesh": -0.18, "parting_Si2–H3_Å": 2.81, "bonded": "H to 1 Si"}}, "at_the_top": {"bonds_to_the_slab_Å": {"H3–Si(s)": [1.85]}, "own_bonds_Å": {"I1–Si2": 2.57, "Si2–H3": 1.89, "Si2–H4": 1.51, "Si2–I5": 2.55}, "bader_charge_e": -0.5, "bader_charges_e": {"I1": -0.46, "Si2": 1.34, "H3": -0.28, "H4": -0.64, "I5": -0.47}, "work_function_eV": {"the_layer_alone": 3.35, "with_it": 4.51}, "wavenumbers_cm-1": "718i 28 31 33 46 58 88 112 298 305 660 677 806 897 2065", "to_the_nearest_spectators_Å": ["I1–H(l) 2.84", "I5–H(l) 2.99", "I1–H(l) 3.28"], "structure_Å": "I1 0.00 0.00 5.45; Si2 1.87 -0.88 3.92; H3 1.83 -1.18 2.05; H4 1.87 -2.31 4.40; I5 3.92 -0.04 5.19; Si(s) 1.76 -1.65 0.26; H(l) -1.21 -1.60 3.43; H(l) 5.72 -1.61 3.38; H(l) 0.21 2.74 3.66"}}, "notes": ["Some of the clean face's values are from a cell of another width.", "In RPBE the reactant lies above the free molecule at this structure, so barriers and rates from that state mean little there."], "doubts": ["Some of these results are doubtful; see the notes after them."], "notes_on_the_results": {"doubts": ["In rev-vdW-DF2 1 of 5 starts of SiHI2* on the clean face didn't stay as they were. The lowest of those became SiHI* + I*, 0.23 eV below the given state, which may be short-lived.", "Past the top one product has yet to bond to the surface. DFT didn't follow the rest of the way, so the barrier may be too low."]}, "run_times": ["a search for a fragment's layers with the learned potential PET-MAD (224 atoms): 6,146 s on 16 vCPUs (AMD EPYC).", "anneals by molecular dynamics, and relaxations with a learned potential, and not DFT (168 atoms): 145 s on one shared H100.", "relaxations with a learned potential, and not DFT (168 atoms): 2 s on one shared H100.", "rev-vdW-DF2 relaxation of a slab in our DFT code, 2 runs (168 atoms): 158 to 233 s each on 16 vCPUs (AMD EPYC).", "rev-vdW-DF2 single point on a slab in our DFT code, with a search for lower electronic states, 3 runs (168 to 173 atoms): 53 to 758 s each on 16 vCPUs (AMD EPYC, Intel Xeon).", "a search for a fragment's poses with the learned potential PET-MAD (117 atoms): 452 s on 16 vCPUs (AMD EPYC).", "a search for a step's saddles with the learned potential PET-MAD, 2 runs (117 to 173 atoms): 1,892 to 3,629 s each on 16 vCPUs (AMD EPYC).", "a search for a fragment's poses among spectators with the learned potential PET-MAD (173 atoms): 776 s on 16 vCPUs (AMD EPYC).", "rev-vdW-DF2 search for a saddle and its ends in our DFT code, with the learned potential PET-MAD choosing the steps (173 atoms): 7,491 s on 16 vCPUs (Intel Xeon).", "r²SCAN+rVV10 single point on a slab in our DFT code, with a search for lower electronic states, 2 runs (168 to 173 atoms): 156 to 230 s each on 16 vCPUs (AMD EPYC, Intel Xeon).", "optB88-vdW single point on a slab in our DFT code, with a search for lower electronic states, 2 runs (168 to 173 atoms): 53 to 77 s each on 16 vCPUs (AMD EPYC, Intel Xeon).", "RPBE single point on a slab in our DFT code, with a search for lower electronic states, 2 runs (168 to 173 atoms): 41 to 67 s each on 16 vCPUs (AMD EPYC, Intel Xeon).", "rev-vdW-DF2 force constants of an adsorbate by finite differences in our DFT code (173 atoms): 548 s on 16 vCPUs (AMD EPYC)."]}